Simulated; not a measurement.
{"formula": "V6O7F5", "space_group": "P1", "property": "magnetocrystalline anisotropy and orbital moments", "method": {"name": "r²SCAN with spin–orbit coupling, by second variation with a local stand-in for r²SCAN's exchange–correlation kernel in the spins' response", "program": "dft", "known_error": "Our tests hardly cover such a crystal, and so don't give its error."}, "notes": ["Orbital moments are means over a site's atoms, within atomic spheres, in second variation, and positive where parallel to the atom's spin.", "The finest k-mesh has 1,536 points, with 113 empty bands and a smearing of 0.1 eV.", "The anisotropy is for 0 K, and includes the dipolar energy. We haven't tested the orbital moments against measurements.", "An element's sites are numbered as they come in the structure.", "The remaining notes are on the crystal's structure and ground state.", "In our tests on oxides, the gap in r²SCAN with a U missed measured ones by 0.5 eV on average, and was about as often too wide as too narrow.", "r²SCAN+U can choose the wrong magnetic order, or give one to a crystal that really has none."], "caution": "Some of these results are doubtful; see the notes after them.", "values": {"anisotropy_constant_MJ_per_m3": 0.051, "anisotropy_energy_meV_per_magnetic_atom": 0.01, "easy_axis": "[0.63 1 −0.88]", "hard_axis": "[1 −0.96 −0.30]", "direction_is_clear_of_the_known_error": false, "spin_magnetisation_T": 0.66, "orbital_moments_μB": {"spins along [0.63 1 −0.88]": {"V1": -0.021, "V2": -0.031, "V3": -0.027, "V4": -0.036, "V5": -0.035, "V6": -0.022}, "spins along [1 0.38 0.49]": {"V1": -0.026, "V2": -0.013, "V3": -0.037, "V4": -0.034, "V5": -0.037, "V6": -0.02}}}, "structure": {"cell": {"a": 4.582, "b": 5.531, "c": 7.644, "alpha": 87.08, "beta": 89.19, "gamma": 89.37}, "sites": [["V", "1a", 0, 0, 0], ["V", "1a", -0.001, 0.6703, 0.3307], ["V", "1a", 0.4433, 0.1926, 0.3404], ["V", "1a", 0.4779, 0.5122, 0.9918], ["V", "1a", 0.4871, 0.8647, 0.6866], ["V", "1a", 0.9447, 0.3292, 0.6533], ["O", "1a", 0.1658, 0.973, 0.2375], ["O", "1a", 0.261, 0.1522, 0.5789], ["O", "1a", 0.2864, 0.8094, 0.9004], ["O", "1a", 0.2848, 0.4752, 0.2252], ["O", "1a", 0.6903, 0.5422, 0.7732], ["O", "1a", 0.7754, 0.3831, 0.4357], ["O", "1a", 0.7813, 0.0541, 0.7739], ["F", "1a", 0.1761, 0.311, 0.9002], ["F", "1a", 0.1859, 0.6456, 0.5685], ["F", "1a", 0.6755, 0.204, 0.1012], ["F", "1a", 0.6684, 0.8812, 0.4384], ["F", "1a", 0.7791, 0.7062, 0.1015]], "relaxed_in": "r²SCAN+U (U = 1 eV on V)", "starting_structure": "a calculated one from the Materials Project"}, "ground_state": {"method": "r²SCAN+U", "program": "dft", "energy_above_hull_meV_per_atom": 29, "magnetic_order": "ferromagnetic"}, "notes_on_the_results": {"notes": ["These values may be far off, even in sign, since it is an insulator whose V has 2 of one spin's d orbitals, and none of the other's, over 80% full.", "Spin–orbit coupling is added to the collinear state by second variation. In r²SCAN the spin moments within atomic spheres are V1 1.53, V2 1.52, V3 1.46, V4 1.53, V5 1.41, V6 1.10, O1 −0.07, O2 −0.09, O3 −0.07, O4 −0.08, O5 −0.07, O6 −0.05, O7 −0.07 μB. This calculation leaves out the U, so its moments and gap differ from the ground state's.", "The easiest direction comes out as [0.63 1 −0.88]. Spins along [1 0.38 0.49] cost 0.0103 meV per magnetic atom more, and along [1 −0.96 −0.30], the hardest, 0.0278. The barrier between the first two is K = 0.051 MJ/m³, to within about 0.001 from the k-points and their smearing. K is less than semilocal functionals usually miss by in an insulator, so which direction is easier isn't settled.", "In meV per magnetic atom, the energy along [1 0.38 0.49] less that along [0.63 1 −0.88] is made of +0.0073 from spin–orbit coupling in second variation and +0.0030 from the dipolar fields of every atom's moment, an anion's too (without a sample's shape). Half the change in each element's spin–orbit energy is V +0.0071, O +0.0012, F −0.0011. That splits what two elements cause together equally between them, and would add up to the first part if second order were exact.", "The anisotropy field 2|K|/M would be 0.194 T and the hardness 0.38, but no field, magnetic hardness or energy product is given as a value, since K's sign isn't settled."]}, "run_times": {"this_property": ["r²SCAN single point with force-theorem magnetic anisotropy, 3 runs (18 atoms, spin-polarised): from 1.8 min (80 k-points) to 14 min (192 k-points, 1,536-point k-mesh for the non-self-consistent bands) on 16 vCPUs, summing to 19 min.", "pymatgen, Ewald sums of magnetic dipoles: 1 s on 4 vCPUs (Intel Xeon).", "Together these used 5.2 vCPU-hours."]}}